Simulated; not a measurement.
{"material": "Y₅Si₃ on 4H-SiC(000-1)", "family": "contacts to silicon carbide", "design": {"semiconductor": "4H-SiC", "face": "(000-1)", "contact": "Y5Si3"}, "name": "Y₅Si₃ on 4H-SiC(000-1)", "semiconductor": "4H-SiC", "semiconductor_face": "(000-1)", "contact": "Y5Si3", "contact_structure": "Mn₅Si₃ type", "contact_space_group": "P6_3/mcm", "spin": "none, so any magnetic order is left out", "terminating_element": null, "segregated_element": null, "method": "Periodic cells of alternating semiconductor and contact, each with two interfaces and its own orientation of the contact, which takes the strain. The learned potential PET-MAD chose each cell's endings and arrangement. Our DFT code then relaxed all but the semiconductor's middle in r²SCAN (PAW, 480 eV). A barrier joins r²SCAN's Fermi level to the bulk's HSE06 band edges through the electrostatic potential in that middle, with spin–orbit coupling in the valence edge. It is the named face's, and the interface energy is the mean of that face's and the opposite one's. The interface energy is against the bulk semiconductor and the strained contact, whose strain energy is the learned potential's, at the chemical potentials given, which are in the middle of any range that is left free, and against the pure element for any added atoms. That with no reservoir has each cell at the potentials that favour it least, of those that the two crystals allow. A relaxation has settled once its forces are under 0.12 eV/Å and the next step promises under 0.03 eV, or once they are under 0.35 eV/Å and two steps have gained under 0.03 eV.", "check_against_measurements": {"summary": "This method failed its comparison with measurements on such contacts. Against 8 published barriers of cleanly laid or reacted contacts on bare 6H-SiC, it was 0.39 eV off (root mean square), and 0.18 eV too high on average. Seven more, on oxygen-covered 3C-SiC, were 0.71 eV too low. Over all 15, the difference between two contacts was 0.51 eV off, which is worse than the 0.41 eV of predicting none, and had the right sign in only 12 of 23 pairs that differ by 0.2 eV or more. Most compounds, and interface energies, are unchecked. The calculated gaps are 0.11 to 0.14 eV under the measured ones in Hara's thesis (Kyoto University). So these values are this method's, and aren't known to be a real contact's.", "properties": {}}, "notes": ["with one cell, the barrier is that of the arrangement found, and another search could give a different one", "on this polar face the barrier is rough, as the potential's slope in the semiconductor's middle is followed in a straight line to the face", "every interface is clean and at 0 K; the search lets the outer 3 to 4 Å of each crystal mix, which for a reactive metal can take up most or all of the contact, as that may be only 11 Å thick", "the search is short and can miss the lowest arrangement, and the barriers have no image lowering or band bending", "the k-mesh is shifted to leave out the zone's centre, so states at a band's very edge aren't sampled; a negative barrier means that the Fermi level lies in the band, and its size is rough", "VASP supplied the band edges' small steps from the k-mesh to the true extrema, and the spin–orbit shift", "the search could add or remove outer atoms, so the element that meets the contact needn't be the one that usually ends this face"], "caution": "Some of these results are doubtful; see the notes after them.", "electron_barrier_eV": 2.67, "hole_barrier_eV": 0.46, "hse06_band_gap_eV": 3.14, "interface_energy_J_per_m2": 1.48, "interface_energy_with_no_reservoir_J_per_m2": 1.53, "values_are": "means over the cells", "cells_without_a_result": 0, "barrier_standard_error_eV": 0.27, "barrier_standard_error_is": "from the 0.27 eV by which such a contact's cells usually scatter", "chemical_potentials_against_the_elements_eV": {"Si": -0.36, "C": -0.36, "Y": -1.08}, "cells": [{"contact_face": "(0001)", "contact_strains_percent": [-3.8, -3.8], "area_angstrom2": 57.4, "formula": "C63Si76Y20", "electron_barrier_eV": 2.67, "hole_barrier_eV": 0.46, "interface_energy_J_per_m2": 1.48, "rough_electron_barrier_at_the_opposite_face_eV": 1.12, "k_mesh": [4, 4, 1], "largest_force_eV_per_angstrom": 0.037, "relaxation_settled": true, "thickest_mixed_layer_angstrom": 0.1, "contact_atoms": 32, "contact_atoms_over_3.6_angstrom_from_the_semiconductors": 20, "structure_from_the_learned_potential": {"lattice_angstrom": [[6.152, 5.327, 0.0], [-7.689, 2.664, 0.0], [-3.195, 0.508, 36.618]], "species": ["Y", "Y", "Y", "Y", "Y", "Si", "Si", "Si", "Si", "Si", "Si", "Si", "Si", "Si", "Si", "C", "C", "C", "C", "C", "C", "C", "Si", "Si", "Si", "Si", "Si", "Si", "Si", "C", "C", "C", "C", "C", "C", "C", "Si", "Si", "Si", "Si", "Si", "Si", "Si", "C", "C", "C", "C", "C", "C", "C", "Si", "Si", "Si", "Si", "Si", "Si", "Si", "C", "C", "C", "C", "C", "C", "C", "Si", "Si", "Si", "Si", "Si", "Si", "Si", "C", "C", "C", "C", "C", "C", "C", "Si", "Si", "Si", "Si", "Si", "Si", "Si", "C", "C", "C", "C", "C", "C", "C", "Si", "Si", "Si", "Si", "Si", "Si", "Si", "C", "C", "C", "C", "C", "C", "C", "Si", "Si", "Si", "Si", "Si", "Si", "Si", "C", "C", "C", "C", "C", "C", "C", "Si", "Si", "Si", "Si", "Si", "Si", "Si", "C", "C", "C", "C", "C", "C", "C", "Y", "Si", "Y", "Y", "Si", "Y", "Si", "Si", "Y", "Y", "Y", "Y", "Si", "Si", "Y", "Si", "Y", "Y", "Y", "Y", "Si", "Y", "Si", "Si", "Y"], "cartesian_positions_angstrom": [[1.54, 6.082, -14.21], [0.032, 1.776, -14.002], [-2.727, 3.363, -12.784], [-1.558, 6.515, -12.769], [2.803, 3.288, -12.711], [-5.459, 3.072, -12.756], [3.979, 5.795, -12.716], [0.032, 4.25, -12.615], [-3.07, 5.32, -10.463], [-4.684, 2.692, -10.445], [3.135, 5.378, -10.431], [0.025, 5.263, -10.397], [0.011, 0.068, -10.367], [1.465, 2.656, -10.335], [-1.484, 2.632, -10.335], [-1.519, 6.226, -9.862], [3.065, 3.566, -9.856], [-3.08, 3.533, -9.852], [1.547, 6.223, -9.837], [-6.159, 3.566, -9.686], [-1.521, 0.89, -9.678], [-0.01, 3.55, -9.646], [1.543, 6.22, -7.905], [-1.535, 6.225, -7.909], [3.07, 3.554, -7.91], [-3.072, 3.548, -7.907], [-6.152, 3.554, -7.828], [-1.534, 0.889, -7.823], [-0.001, 3.554, -7.803], [-4.602, 4.446, -7.274], [4.613, 4.427, -7.273], [-1.553, 4.453, -7.267], [0.002, 7.092, -7.267], [-3.084, 1.784, -7.262], [1.553, 4.451, -7.259], [0.002, 1.774, -7.209], [0.0, 1.776, -5.329], [1.546, 4.446, -5.354], [-4.608, 4.444, -5.36], [4.612, 4.434, -5.36], [-3.082, 1.782, -5.355], [-1.546, 4.448, -5.357], [0.0, 7.098, -5.357], [-6.146, 3.55, -4.727], [3.076, 3.552, -4.727], [-3.076, 3.554, -4.726], [-1.539, 6.219, -4.726], [-1.544, 0.885, -4.727], [-0.001, 3.56, -4.728], [1.537, 6.218, -4.725], [-6.152, 3.552, -2.832], [3.076, 3.552, -2.832], [-3.076, 3.552, -2.832], [-1.538, 6.215, -2.832], [-1.538, 0.888, -2.832], [0.0, 3.552, -2.832], [1.538, 6.215, -2.832], [-4.614, 2.664, -2.209], [-3.076, 5.327, -2.209], [-1.538, 2.664, -2.209], [0.0, 5.327, -2.209], [0.0, 0.0, -2.209], [1.538, 2.664, -2.209], [3.076, 5.327, -2.209], [-4.614, 2.664, -0.315], [-3.076, 5.327, -0.315], [-1.538, 2.664, -0.315], [0.0, 5.327, -0.315], [0.0, 0.0, -0.315], [1.538, 2.664, -0.315], [3.076, 5.327, -0.315], [-6.152, 3.552, 0.315], [3.076, 3.552, 0.315], [-3.076, 3.552, 0.315], [-1.538, 6.215, 0.315], [-1.538, 0.888, 0.315], [0.0, 3.552, 0.315], [1.538, 6.215, 0.315], [-6.152, 3.552, 2.203], [3.076, 3.552, 2.203], [-3.076, 3.552, 2.203], [-1.538, 6.215, 2.203], [-1.538, 0.888, 2.203], [0.0, 3.552, 2.203], [1.538, 6.215, 2.203], [0.0, 1.776, 2.826], [1.538, 4.44, 2.826], [-4.614, 4.44, 2.826], [4.614, 4.44, 2.826], [-3.076, 1.776, 2.826], [-1.538, 4.44, 2.826], [0.0, 7.103, 2.826], [-0.002, 1.777, 4.727], [1.537, 4.439, 4.732], [-4.61, 4.442, 4.723], [4.614, 4.438, 4.73], [-3.083, 1.776, 4.726], [-1.539, 4.438, 4.728], [0.001, 7.099, 4.728], [-6.147, 3.553, 5.339], [3.076, 3.55, 5.357], [-3.078, 3.55, 5.355], [-1.536, 6.21, 5.356], [-1.545, 0.891, 5.346], [-0.003, 3.552, 5.359], [1.536, 6.213, 5.362], [-6.14, 3.555, 7.226], [-1.556, 0.891, 7.236], [-3.087, 3.55, 7.256], [-0.003, 3.56, 7.261], [-1.527, 6.194, 7.26], [3.081, 3.545, 7.26], [1.535, 6.206, 7.271], [0.001, 0.01, 7.785], [1.531, 2.658, 7.853], [-3.072, 5.316, 7.868], [-1.549, 2.664, 7.866], [3.077, 5.319, 7.869], [-4.62, 2.659, 7.869], [0.011, 5.321, 7.909], [-0.002, 0.035, 9.641], [1.532, 2.648, 9.756], [-1.55, 2.673, 9.768], [-3.035, 5.33, 9.801], [-4.649, 2.652, 9.803], [3.073, 5.261, 9.801], [0.026, 5.377, 9.885], [-1.53, 6.274, 10.336], [-1.523, 0.86, 10.38], [3.081, 3.5, 10.38], [-6.178, 3.552, 10.414], [-0.008, 3.556, 10.401], [-3.111, 3.551, 10.454], [1.586, 6.218, 10.464], [-2.897, 1.74, 12.135], [-0.014, 3.123, 12.246], [-1.492, 7.614, 12.284], [-4.676, 4.777, 12.306], [-1.69, 4.242, 13.67], [1.067, 5.143, 14.276], [3.881, 5.284, 14.389], [-5.681, 2.68, 14.387], [-0.034, 1.94, 14.689], [-3.188, 2.587, 15.695], [-1.778, 6.394, 15.678], [2.931, 4.406, 17.309], [0.815, 6.299, 17.334], [-1.03, 1.009, 17.39], [-5.866, 3.827, 17.498], [-3.163, 4.718, 17.756], [-0.401, 3.764, 17.782], [-3.225, 2.071, 19.139], [-1.604, 6.813, 19.104], [-4.374, 5.147, 20.654], [-1.635, 4.148, 20.679], [1.05, 5.039, 20.854], [-5.602, 2.601, 20.845], [3.876, 5.261, 20.902], [-0.048, 1.82, 20.866]]}, "structure_relaxed_in_r2scan": {"lattice_angstrom": [[6.152, 5.327, 0.0], [-7.689, 2.664, 0.0], [-3.149, 0.46, 36.681]], "species": ["Y", "Y", "Y", "Y", "Y", "Si", "Si", "Si", "Si", "Si", "Si", "Si", "Si", "Si", "Si", "C", "C", "C", "C", "C", "C", "C", "Si", "Si", "Si", "Si", "Si", "Si", "Si", "C", "C", "C", "C", "C", "C", "C", "Si", "Si", "Si", "Si", "Si", "Si", "Si", "C", "C", "C", "C", "C", "C", "C", "Si", "Si", "Si", "Si", "Si", "Si", "Si", "C", "C", "C", "C", "C", "C", "C", "Si", "Si", "Si", "Si", "Si", "Si", "Si", "C", "C", "C", "C", "C", "C", "C", "Si", "Si", "Si", "Si", "Si", "Si", "Si", "C", "C", "C", "C", "C", "C", "C", "Si", "Si", "Si", "Si", "Si", "Si", "Si", "C", "C", "C", "C", "C", "C", "C", "Si", "Si", "Si", "Si", "Si", "Si", "Si", "C", "C", "C", "C", "C", "C", "C", "Si", "Si", "Si", "Si", "Si", "Si", "Si", "C", "C", "C", "C", "C", "C", "C", "Y", "Si", "Y", "Y", "Si", "Y", "Si", "Si", "Y", "Y", "Y", "Y", "Si", "Si", "Y", "Si", "Y", "Y", "Y", "Y", "Si", "Y", "Si", "Si", "Y"], "cartesian_positions_angstrom": [[1.516, 6.05, -14.279], [0.001, 1.86, -14.0], [-2.752, 3.376, -12.783], [-1.595, 6.562, -12.806], [2.784, 3.32, -12.67], [-5.465, 3.057, -12.798], [3.936, 5.839, -12.713], [0.037, 4.333, -12.593], [-3.065, 5.323, -10.463], [-4.695, 2.688, -10.446], [3.142, 5.388, -10.423], [0.021, 5.251, -10.384], [0.015, 0.054, -10.376], [1.463, 2.631, -10.355], [-1.476, 2.623, -10.367], [-1.519, 6.215, -9.831], [3.065, 3.566, -9.85], [-3.079, 3.528, -9.857], [1.543, 6.22, -9.836], [-6.163, 3.558, -9.689], [-1.509, 0.889, -9.686], [-0.01, 3.529, -9.657], [1.542, 6.217, -7.902], [-1.535, 6.218, -7.896], [3.072, 3.553, -7.911], [-3.072, 3.543, -7.91], [-6.156, 3.551, -7.833], [-1.527, 0.89, -7.829], [0.001, 3.541, -7.812], [-4.602, 4.443, -7.275], [4.614, 4.428, -7.266], [-1.548, 4.443, -7.264], [0.003, 7.091, -7.259], [-3.081, 1.78, -7.261], [1.549, 4.446, -7.259], [0.004, 1.77, -7.203], [0.002, 1.773, -5.329], [1.547, 4.444, -5.355], [-4.606, 4.443, -5.361], [4.614, 4.432, -5.357], [-3.08, 1.779, -5.356], [-1.545, 4.443, -5.356], [0.002, 7.095, -5.355], [-6.144, 3.548, -4.728], [3.078, 3.55, -4.729], [-3.076, 3.552, -4.729], [-1.538, 6.215, -4.728], [-1.542, 0.884, -4.728], [0.001, 3.557, -4.73], [1.54, 6.215, -4.727], [-6.152, 3.552, -2.832], [3.076, 3.552, -2.832], [-3.076, 3.552, -2.832], [-1.538, 6.215, -2.832], [-1.538, 0.888, -2.832], [0.0, 3.552, -2.832], [1.538, 6.215, -2.832], [-4.614, 2.664, -2.209], [-3.076, 5.327, -2.209], [-1.538, 2.664, -2.209], [0.0, 5.327, -2.209], [0.0, 0.0, -2.209], [1.538, 2.664, -2.209], [3.076, 5.327, -2.209], [-4.614, 2.664, -0.315], [-3.076, 5.327, -0.315], [-1.538, 2.664, -0.315], [0.0, 5.327, -0.315], [0.0, 0.0, -0.315], [1.538, 2.664, -0.315], [3.076, 5.327, -0.315], [-6.152, 3.552, 0.315], [3.076, 3.552, 0.315], [-3.076, 3.552, 0.315], [-1.538, 6.215, 0.315], [-1.538, 0.888, 0.315], [0.0, 3.552, 0.315], [1.538, 6.215, 0.315], [-6.152, 3.552, 2.203], [3.076, 3.552, 2.203], [-3.076, 3.552, 2.203], [-1.538, 6.215, 2.203], [-1.538, 0.888, 2.203], [0.0, 3.552, 2.203], [1.538, 6.215, 2.203], [0.0, 1.776, 2.826], [1.538, 4.44, 2.826], [-4.614, 4.44, 2.826], [4.614, 4.44, 2.826], [-3.076, 1.776, 2.826], [-1.538, 4.44, 2.826], [0.0, 7.103, 2.826], [-0.001, 1.775, 4.727], [1.537, 4.438, 4.731], [-4.611, 4.44, 4.723], [4.614, 4.436, 4.73], [-3.082, 1.773, 4.726], [-1.54, 4.436, 4.727], [0.001, 7.098, 4.727], [-6.146, 3.55, 5.336], [3.075, 3.549, 5.353], [-3.079, 3.547, 5.351], [-1.535, 6.208, 5.352], [-1.545, 0.888, 5.344], [-0.004, 3.55, 5.354], [1.536, 6.211, 5.358], [-6.142, 3.552, 7.222], [-1.556, 0.887, 7.235], [-3.087, 3.549, 7.251], [-0.002, 3.559, 7.254], [-1.528, 6.194, 7.254], [3.079, 3.546, 7.256], [1.534, 6.202, 7.266], [0.002, 0.008, 7.788], [1.53, 2.654, 7.849], [-3.075, 5.314, 7.862], [-1.548, 2.662, 7.86], [3.074, 5.319, 7.874], [-4.62, 2.655, 7.869], [0.009, 5.318, 7.905], [0.005, 0.025, 9.635], [1.532, 2.65, 9.745], [-1.543, 2.668, 9.75], [-3.039, 5.338, 9.782], [-4.65, 2.64, 9.794], [3.072, 5.26, 9.802], [0.019, 5.37, 9.868], [-1.535, 6.266, 10.335], [-1.515, 0.855, 10.385], [3.072, 3.505, 10.381], [-6.174, 3.548, 10.427], [-0.011, 3.548, 10.391], [-3.104, 3.549, 10.448], [1.575, 6.21, 10.48], [-2.878, 1.759, 12.092], [0.004, 3.137, 12.23], [-1.493, 7.63, 12.261], [-4.662, 4.705, 12.209], [-1.674, 4.265, 13.655], [1.079, 5.212, 14.114], [3.905, 5.36, 14.432], [-5.691, 2.686, 14.422], [-0.0, 1.98, 14.67], [-3.186, 2.625, 15.675], [-1.776, 6.386, 15.65], [2.924, 4.418, 17.218], [0.813, 6.317, 17.306], [-1.047, 1.008, 17.356], [-5.864, 3.814, 17.507], [-3.161, 4.726, 17.783], [-0.403, 3.781, 17.815], [-3.219, 2.031, 19.137], [-1.607, 6.866, 19.104], [-4.39, 5.155, 20.605], [-1.649, 4.164, 20.625], [1.065, 5.068, 20.894], [-5.592, 2.614, 20.857], [3.884, 5.268, 20.954], [-0.064, 1.813, 20.963]]}}], "notes_on_the_results": {"notes": ["at hole barriers under 0.48 eV the Fermi level is inside r²SCAN's own valence band, whose holes may hold the barrier up"]}, "run_times": ["structure search with the learned potential PET-MAD (159 atoms): 646 s on 16 vCPUs (AMD EPYC).", "r²SCAN relaxation in our DFT code (159 atoms): 101 s on 16 vCPUs (AMD EPYC).", "r²SCAN single point in our DFT code (159 atoms): 277 s on 16 vCPUs (AMD EPYC)."]}